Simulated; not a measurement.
{"formula": "Rh2S3", "space_group": "Pbcn", "property": "relaxed structure and ground state", "method": {"name": "B3LYP", "program": "dft", "in_general": "The crystal is relaxed with density functional theory in a plane-wave PAW code, using B3LYP, a hybrid functional that was fitted to molecules, with a fifth of exact exchange, with spin. DFT starts from a learned potential's guess (PET-MAD or PET-OMat) where that lies near the starting structure, and from the starting structure too where the guess goes far. A few collinear magnetic orders are tried wherever a moment survives, and the relaxation keeps the starting symmetry unless such an order lowers it. All this is at 0 K, for perfectly ordered crystals, without zero-point energy, spin–orbit coupling, a Hubbard U or long-range dispersion forces. Here r²SCAN relaxes each crystal first and searches its magnetic orders. B3LYP then relaxes it again on a coarser k-mesh, and its energy is corrected to the usual mesh by the change that r²SCAN shows between the two. In HSE06, where we tested it, that leaves an error of about 2 meV per atom in an insulator, and up to 20 in a metal. Where both functionals give a crystal no moments and a gap of over 0.15 eV, and r²SCAN shows that the coarser mesh displaces its structure, that is corrected in the same way."}, "structure": {"cell": {"a": 8.626, "b": 6.079, "c": 6.253}, "sites": [["Rh", "8d", 0.1048, 0.2484, 0.0331], ["S", "4c", 0, 0.5481, 0.25], ["S", "8d", 0.1504, 0.1091, 0.3927]], "relaxed_in": "B3LYP", "starting_structure": "a measured one from the Crystallography Open Database", "before_relaxation": {"space_group": "Pbcn", "cell": {"a": 8.462, "b": 5.985, "c": 6.138}, "sites": [["Rh", "8d", 0.1065, 0.2483, 0.0338], ["S", "4c", 0, 0.5475, 0.25], ["S", "8d", 0.1518, 0.1094, 0.393]]}}, "values": {"volume_Å3_per_atom": 16.39, "density_g_per_cm3": 6.12, "formation_energy_eV_per_atom": -0.641, "band_gap_eV": 1.52, "least_direct_gap_eV": 1.52, "magnetic_order": "none"}, "measured": ["Measured at an unlisted temperature: a = 8.462 Å, b = 5.985 Å and c = 6.138 Å (Parthé et al., Acta Crystallographica, 1967; COD 9007492). The relaxed volume is 5.5% larger. In the measured cell, the relaxed fractional coordinates put every atom within 0.02 Å of its measured place."], "notes_on_the_results": {"notes": ["Relaxed Rh₂S₃: space group Pbcn, 20 atoms in the primitive cell, 16.39 Å³ per atom, 6.12 g/cm³", "Neighbours: Rh has 6 S at 2.34 to 2.45 Å [RhS₆ octahedron, angles 79 to 108°]. S1 has 4 Rh (2 at 2.34 and 2 at 2.44 Å). S2 has 4 Rh at 2.38 to 2.45 Å. The shortest Rh–Rh distance is 3.26 Å.", "Formation energy: −0.641 eV per atom, from fcc Rh (space group Fm-3m) and orthorhombic S₈ (space group Fddd).", "Magnetism: no moments. No lower state with moments came from a search in r²SCAN, or from a start with high spins in B3LYP.", "r²SCAN had relaxed the crystal to 15.75 Å³ per atom.", "Band gap (B3LYP): 1.52 eV, direct, at Γ. On this structure r²SCAN's gap is 0.46 eV, and direct."]}, "run_times": {"this_calculation": ["r²SCAN single point, 3 runs (20 atoms): from 12 s (36 k-points) to 43 s (36 k-points, spin-polarised) on 4 vCPUs, summing to 76 s.", "r²SCAN single point, 2 runs (20 atoms, 192 k-points): 9 to 13 s each on 16 vCPUs.", "r²SCAN relaxation (20 atoms, 72 k-points, 7 steps): 38 s on 16 vCPUs (Intel Xeon).", "B3LYP single point, 5 runs (20 atoms): from 87 s (36 k-points) to 5.4 min (54 k-points) on 16 vCPUs, summing to 14 min.", "PBEsol+U single point (20 atoms, 8 k-points, spin-polarised): 9 s on 4 vCPUs (Intel Xeon).", "B3LYP relaxation (20 atoms, 36 k-points, 6 steps): 11 min on 16 vCPUs (AMD EPYC).", "r²SCAN single point with band energies (20 atoms, 72 k-points, bands at 102 k-points): 13 s on 16 vCPUs (AMD EPYC).", "r²SCAN single point with band energies (20 atoms, 72 k-points, bands at 4 k-points): 14 s on 4 vCPUs (AMD EPYC).", "B3LYP single point with band energies (20 atoms, 54 k-points, bands at 1 k-point): 95 s on 16 vCPUs (AMD EPYC).", "Together these used 7.5 vCPU-hours."]}}